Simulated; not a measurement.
{"formula": "V13Fe3", "space_group": "Amm2", "property": "magnetocrystalline anisotropy and orbital moments", "method": {"name": "r²SCAN with spin–orbit coupling, in the projected form, by second variation, summed by tetrahedra, without the spins' canting", "program": "dft", "known_error": "On 20 ferromagnetic metals in our tests, given their measured structures and orders, it had the measured easy direction for 16 and the anisotropy constant within a factor of two for 10, but another order can reverse its sign. r²SCAN has no unique form for spins that can tilt. On 60 random magnets with small cells, in the DFT code but with smearing, older PAW data and coarser k-meshes, the spin–orbit part in its multicollinear form, which we trust less, differed from the projected form's by a median of 21%, and had the other sign for 6."}, "notes": ["The anisotropy is for 0 K, and includes the dipolar energy. We haven't tested the orbital moments against measurements.", "The remaining notes are on the crystal's structure and ground state.", "r²SCAN puts the magnetic metals Cr, Fe and Co too low in energy beside many of their compounds, so one that has been made can seem unstable, most of all where that element is among its competing phases.", "r²SCAN can give a metal moments that are too large, or that the real one lacks, and can choose the wrong order."], "caution": "Some of these results are doubtful; see the notes after them.", "values": {"anisotropy_constant_MJ_per_m3": 0.012, "anisotropy_energy_meV_per_magnetic_atom": 0.0022, "easy_axis": "b", "hard_axis": "c", "direction_is_clear_of_the_k_point_error": false, "spin_magnetisation_T": 0.06, "orbital_moments_μB": {"spins along b": {"V1": -0.017, "V2": -0.017, "V3": -0.013, "V4": -0.012, "V5": -0.005, "V6": -0.011, "V7": -0.004, "Fe1": 0.034, "Fe2": 0.037}, "spins along a": {"V1": -0.015, "V2": -0.014, "V3": -0.01, "V4": -0.01, "V5": -0.01, "V6": -0.014, "V7": -0.006, "Fe1": 0.031, "Fe2": 0.034}}}, "structure": {"cell": {"a": 5.903, "b": 8.331, "c": 8.282}, "sites": [["V", "2a", 0, 0, 0.0005], ["V", "2a", 0, 0, 0.4911], ["V", "2b", 0.5, 0, 0], ["V", "4c", 0.2514, 0, 0.747], ["V", "4d", 0, 0.2481, 0.2459], ["V", "4e", 0.5, 0.2427, 0.2499], ["V", "8f", 0.2522, 0.2472, 0.4977], ["Fe", "2b", 0.5, 0, 0.5026], ["Fe", "4c", 0.2518, 0, 0.2475]], "relaxed_in": "r²SCAN", "starting_structure": "a calculated one from the Alexandria database"}, "ground_state": {"method": "r²SCAN", "program": "dft", "energy_above_hull_meV_per_atom": 23, "magnetic_order": "ferrimagnetic"}, "notes_on_the_results": {"notes": ["In the calculated order, spins are opposed in all of the Fe2–V6 pairs at 2.50 Å and in all of the Fe2–V2 pairs at 2.51 Å. An element's sites are numbered as they come in the structure. The real crystal's pattern can be another.", "Spin–orbit coupling is added to the collinear state by second variation. In r²SCAN the spin moments within atomic spheres are V1 0.66, V2 0.74, V3 0.31, V4 0.36, V5 0.24, V6 0.70, V7 0.12, Fe1 −1.58, Fe2 −1.85 μB. The magnetic atoms are taken to be those of V1, V2, V6, Fe1 and Fe2.", "The easiest direction comes out as b. Spins along a cost 0.0022 meV per magnetic atom more, and along c, the hardest, 0.0047. The barrier between the first two is K = 0.0120 MJ/m³, to within about 0.0100 from the k-points and how they are summed. K is too near its error, so which direction is easier isn't settled.", "In meV per magnetic atom, the energy along a less that along b is made of +0.0092 from spin–orbit coupling in second variation with smearing, +0.0004 from removing the smearing and −0.0074 from the dipolar fields between the atoms (without a sample's shape). Half the change in each element's spin–orbit energy is V +0.0043, Fe +0.0049. That splits what two elements cause together equally between them, and would add up to the first part if second order were exact.", "Orbital moments are means over a site's atoms, projected on orthogonalised (Löwdin) atomic orbitals, in second variation, and positive where parallel to the atom's spin.", "The anisotropy field 2|K|/M would be 0.54 T and the hardness 2.19, but no field, magnetic hardness or energy product is given as a value, since K's sign isn't settled.", "The dipolar part is summed over the spin density of the run without spin–orbit coupling. It leaves out each atom's field on itself, taking an atom to be all the points that lie nearest to it. With touching spheres as the atoms, it would be −0.0070 meV per magnetic atom, in place of −0.0074.", "In its projected form, r²SCAN sees the spin density only along the direction that is being tested, so a tilt of the spins away from that direction has no exchange field. Symmetry lets the spins cant when they lie along some of these directions. The projected form leaves out the energy of that canting, which can exceed the whole anisotropy, and reverse its sign.", "The finest k-mesh has 2,000 points. The directions' energies are summed on it by tetrahedra, which have no smearing but converge more slowly with the k-mesh. The density, the spin and orbital moments and the elements' shares have a Gaussian smearing of 0.1 eV. The PAW data and the cutoff, of 561 eV, are the defaults of the DFT code."]}, "run_times": {"this_property": ["r²SCAN single point (16 atoms, 250 k-points, spin-polarised): 1.9 min on 8 vCPUs (Intel Xeon).", "NumPy and SciPy, dipolar sum over the spin density: 10 s on 8 vCPUs (Intel Xeon).", "r²SCAN single point with force-theorem magnetic anisotropy, continued from the converged state (16 atoms, 250 k-points, 2,000-point k-mesh for the non-self-consistent bands, spin-polarised): 20 min on 8 vCPUs (Intel Xeon).", "Together these used 3.0 vCPU-hours."]}}